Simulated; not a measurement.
{"formula": "Zn3P2S8", "space_group": "P-4n2", "property": "the band gap in LAK, TASK, mTASK or HLE17, semilocal stand-ins for a hybrid", "method": {"name": "a meta-GGA made for gaps, starting from the crystal as relaxed in r²SCAN", "program": "VASP 6.6.1", "settings": {"functional": "mTASK"}, "run_in": "mTASK", "in_general": "Each meta-GGA is self-consistent on the ground state's structure and magnetic order, without spin–orbit coupling. Against measured gaps, our mean signed errors for s–p semiconductors and for insulators over 4.5 eV were: TASK +0.1 and −0.5 eV, mTASK +0.4 and +0.5, LAK −0.2 and −2.4, HLE17 −0.3 and −1.7, and r²SCAN −0.6 and −2.5. All were low for oxides with empty d shells, and TASK averaged −0.7 in oxides and fluorides. VASP gives the levels, and our own scripts find the band edges. Any check in GPAW calls Libxc through a wrapper of our own for LAK and HLE17, and makes some of its PAW files afresh."}, "structure": {"cell": {"a": 7.833, "c": 9.096}, "sites": [["Zn", "2a", 0, 0, 0], ["Zn", "4h", 0, 0.5, 0.0154], ["P", "4f", 0.2423, 0.2577, 0.25], ["S", "8i", 0.0235, 0.7485, 0.8622], ["S", "8i", 0.0312, 0.237, 0.3749]], "relaxed_in": "r²SCAN", "starting_structure": "a measured one from the Crystallography Open Database"}, "values": {"band_gap_in_mTASK_in_eV": 3.78, "excess_of_the_least_direct_gap_over_the_band_gap_in_mTASK_in_eV": 0}, "notes_on_the_results": {"notes": ["Band gap in mTASK, by VASP, on the structure that r²SCAN gave: 3.78 eV, direct, at Γ.", "Band gap in r²SCAN itself, by our DFT code in the ground state: 2.72 eV, direct, at Γ."]}, "run_times": {"this_calculation": ["VASP, mTASK ground state and band-edge search (26 atoms, 3×3×3 k-mesh): 11 min on 16 vCPUs (AMD EPYC)."]}}